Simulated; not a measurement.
{"formula": "La2ZnIn", "space_group": "P4/mmm", "property": "electric field gradients and quadrupole couplings", "method": {"name": "r²SCAN", "program": "dft", "known_error": "In our tests on 74 crystals, 83 quadrupole couplings of various elements lay typically 10% from the measured ones, and within 25% four times in five, though small ones can be far off."}, "notes": ["The gradients are for atoms at rest. Vzz is the tensor's principal value of largest size. A coupling is the size of eQVzz/h, for the isotope's tabulated quadrupole moment Q (Stone, IAEA, INDC(NDS)-0833, 2021).", "Spin–orbit coupling is left out, which can move the gradients at and beside In. In our tests it moved some heavy elements' by next to nothing, and Bi's in Bi₂Se₃ by over half."], "caution": "Some of these results are doubtful; see the notes after them.", "structure": {"cell": {"a": 3.836, "c": 7.798}, "sites": [["La", "2g", 0, 0, 0.229], ["Zn", "1c", 0.5, 0.5, 0], ["In", "1d", 0.5, 0.5, 0.5]], "relaxed_in": "r²SCAN", "starting_structure": "a calculated one, made by putting other elements into a structure from the Materials Project or the Crystallography Open Database and relaxing it with the learned potential PET-OMat"}, "values": {"sites": {"La": {"Vzz_1e21_V_per_m2": 2.04, "asymmetry": 0.0, "isotope": "139La", "quadrupole_coupling_size_MHz": 10.2, "highest_NQR_line_MHz": 2.18}, "Zn": {"Vzz_1e21_V_per_m2": 2.01, "asymmetry": 0.0, "isotope": "67Zn", "quadrupole_coupling_size_MHz": 5.92, "highest_NQR_line_MHz": 1.78}, "In": {"Vzz_1e21_V_per_m2": -6.15, "asymmetry": 0.0, "Vzz_axis": "along c", "isotope": "115In", "quadrupole_coupling_size_MHz": 115, "highest_NQR_line_MHz": 19.1}}}, "ground_state": {"method": "r²SCAN", "program": "dft", "energy_above_hull_meV_per_atom": 21, "magnetic_order": "none"}, "notes_on_the_results": {"notes": ["By Löwdin's projections, In's p orbital along the axis of Vzz holds 0.84 electrons, and the two across it 0.70 each on average. These counts move charge from anions to cations, so they compare only between sites with like neighbours, and to about 0.03 electron. In our tests an imbalance of under 0.2 electron followed the gradient poorly.", "At La and Zn, a coarser mesh of k-points may change the gradient by up to a quarter, or by 0.04 × 10²¹ V/m² where it is small.", "The remaining notes are on the crystal's structure and ground state.", "Learned potentials relaxed some other structures of this formula and put them higher, and DFT didn't calculate them, so one may still be lower."]}, "run_times": {"this_property": ["r²SCAN single point with electric field gradients (4 atoms, 8,820 k-points): 18 s on 16 vCPUs (AMD EPYC).", "r²SCAN single point with electric field gradients (4 atoms, 3,388 k-points): 32 s on 4 vCPUs (AMD EPYC).", "r²SCAN single point (4 atoms, 1,728 k-points): 28 s on 4 vCPUs (AMD EPYC).", "Together these used 8.8 vCPU-minutes."]}}